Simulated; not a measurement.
{"formula": "Tb4ZrAl15", "space_group": "R-3m", "property": "plasma frequency and Fermi velocity", "method": {"name": "r²SCAN", "program": "Our DFT code and BoltzTraP2 26.3.1", "known_error": "In our tests on 28 metals, its plasma frequencies missed the measured ones by 13% in the median and were mostly too high, most of all in the magnets Fe and FeSn, at 1.7 and 2.6 times the measured."}, "notes": ["BoltzTraP2 interpolated the bands from 1248 irreducible k-points. The sums over the Fermi surface are at 300 K, without spin–orbit coupling. The plasma frequency is Drude's, unscreened. All electrons are taken to have one mean free path λ, which isn't calculated. Correlations that make electrons heavier are left out.", "The remaining notes are on the crystal's structure and ground state.", "Tb is calculated as trivalent, with its 4f electrons held in the core, so their moment and levels are left out. Its PAW file is pslibrary's, regenerated with an added f projector that was set by agreement with VASP."], "values": {"plasma_frequency_eV": 3.81, "rms_fermi_velocity_1e5_m_per_s": 6.47, "resistivity_times_mean_free_path_1e-16_ohm_m2": 23.6, "lowest_plasma_frequency_eV": 3.49, "highest_plasma_frequency_eV": 3.96, "resistivity_times_mean_free_path_along_best_axis_1e-16_ohm_m2": 21.5, "resistivity_times_mean_free_path_along_worst_axis_1e-16_ohm_m2": 29.3}, "structure": {"cell": {"a": 6.018, "c": 35.831}, "sites": [["Tb", "6c", 0, 0, 0.131], ["Tb", "6c", 0, 0, 0.3997], ["Zr", "3a", 0, 0, 0], ["Al", "9e", 0.5, 0, 0], ["Al", "18h", 0.1517, 0.8483, 0.7313], ["Al", "18h", 0.1645, 0.8355, 0.1999]], "relaxed_in": "r²SCAN", "starting_structure": "a calculated one from the Materials Project"}, "ground_state": {"method": "r²SCAN", "program": "our DFT code", "energy_above_hull_meV_per_atom": 33, "magnetic_order_without_4f_moments": "none"}, "notes_on_the_results": {"notes": ["The plasma frequency is 3.96 eV in the ab plane and 3.49 along c, with a root mean square of 3.81. On their own k-mesh, these sums have 0.25 states per eV and atom at the Fermi level.", "The resistivity times λ is 21.5 × 10⁻¹⁶ Ω m² in the ab plane and 29.3 along c, with a harmonic mean of 23.6."]}, "run_times": {"this_property": ["Our DFT code, r²SCAN single point with band energies, 9 runs (20 atoms, 196 k-points): from 12 s (bands at 32 k-points) to 58 s (bands at 1,248 k-points) on 16 vCPUs (AMD EPYC), summing to 4.2 min.", "BoltzTraP2, band interpolation and Boltzmann transport, 5 runs (20 atoms, 6 bands): from 3 s (32 irreducible k-points) to 13 s (1,248 irreducible k-points) on 4 vCPUs (Intel Xeon), summing to 31 s.", "Together these used 70 vCPU-minutes."]}}